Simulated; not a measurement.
{"formula": "AgTaF6", "space_group": "P4_2/mcm", "property": "phonon spectrum", "method": {"name": "harmonic phonons by finite displacements in r²SCAN", "program": "Our DFT code for the forces and phonopy 4.13 for the interpolation, with our own scripts for the force constants and sums", "known_error": "In our tests of r²SCAN, 11 of 136 crystals with a measured structure had an imaginary mode, and in 7 crystals whose lowest mode was at 20i to 73i cm⁻¹, VASP's lay within 9 cm⁻¹ of it."}, "notes": ["The force constants are from frozen waves at 8 distinct wavevectors, on a superlattice that is at least 14 Å across.", "The LO–TO splitting is from Born charges and ε∞ found by perturbation theory in our DFT code with r²SCAN.", "The zone's boundary is listed only where a wave doubles the cell.", "The dispersion's lines are in the reciprocal axes of the conventional cell, and run from Γ up to the wave that doubles the primitive cell. A point with * is interpolated, which is least sure for the lowest branches, and can make a real mode imaginary. At ζ = 0 the longitudinal modes have their shift for that direction.", "A negative frequency is an imaginary one.", "The values leave out spin–orbit coupling.", "The remaining notes are on the crystal's structure and ground state.", "r²SCAN puts Cu's and Ag's filled d levels too high, so such a compound's gap is typically 1 to 2 eV too narrow, and can close.", "With spin–orbit coupling a gap in r²SCAN is usually too narrow, so it needn't be nearer the real one than the gap without."], "caution": "Some of these results are doubtful; see the notes after them.", "structure": {"cell": {"a": 5.009, "c": 9.374}, "sites": [["Ag", "2b", 0, 0, 0.25], ["Ta", "2c", 0.5, 0.5, 0], ["F", "4i", 0.2303, 0.2303, 0], ["F", "8o", 0.308, 0.308, 0.3574]], "relaxed_in": "r²SCAN", "starting_structure": "a measured one from the Crystallography Open Database"}, "values": {"has_imaginary_modes": true, "most_imaginary_frequency_cm-1": -41, "most_imaginary_at": "M", "highest_frequency_cm-1": 692, "optical_frequencies_at_gamma_cm-1": [-32, 31, 31, 51, 52, 52, 63, 78, 79, 79, 79, 111, 111, 114, 140, 140, 141, 153, 171, 171, 176, 194, 194, 194, 216, 216, 253, 256, 256, 262, 274, 283, 302, 540, 548, 548, 564, 564, 568, 568, 579, 579, 639, 688, 692], "frequencies_at_zone_boundary_cm-1": {"M": [-41, -41, 32, 35, 35, 45, 50, 50, 61, 73, 79, 82, 82, 104, 105, 105, 108, 108, 139, 139, 141, 144, 157, 157, 203, 222, 222, 248, 248, 252, 258, 260, 260, 268, 268, 305, 555, 555, 560, 575, 576, 576, 582, 582, 584, 607, 685, 689], "A": [-33, -33, 40, 40, 41, 41, 42, 42, 66, 66, 84, 84, 86, 86, 107, 107, 125, 125, 131, 131, 133, 133, 161, 161, 223, 223, 224, 224, 247, 247, 256, 256, 268, 268, 291, 291, 558, 558, 563, 563, 572, 572, 584, 584, 600, 600, 687, 687], "X": [-18, -10, 2, 40, 40, 41, 44, 51, 52, 79, 84, 86, 89, 93, 98, 104, 107, 126, 132, 141, 147, 158, 161, 168, 192, 199, 214, 236, 242, 252, 257, 264, 265, 271, 275, 304, 542, 546, 548, 569, 571, 572, 580, 583, 605, 660, 688, 688], "Z": [9, 9, 13, 13, 28, 28, 49, 49, 64, 64, 79, 79, 86, 86, 113, 113, 129, 129, 137, 137, 159, 159, 176, 176, 203, 203, 209, 209, 232, 232, 256, 256, 279, 279, 289, 289, 550, 550, 561, 561, 568, 568, 580, 580, 638, 638, 690, 690], "R": [15, 15, 33, 33, 38, 38, 46, 46, 64, 64, 88, 88, 92, 92, 93, 93, 126, 126, 134, 134, 145, 145, 165, 165, 205, 205, 222, 222, 239, 239, 264, 264, 270, 270, 291, 291, 545, 545, 565, 565, 571, 571, 575, 575, 634, 634, 688, 688]}, "dispersion_cm-1": {"(ζ, 0, 0)": {"ζ = 0": [-32, 0, 0, 0, 31, 40, 51, 52, 52, 63, 78, 79, 79, 79, 111, 114, 127, 140, 140, 141, 153, 171, 171, 176, 194, 194, 212, 216, 227, 253, 256, 256, 262, 274, 283, 302, 540, 548, 549, 564, 568, 568, 579, 579, 639, 659, 687, 692], "ζ = 1/4*": [3, 5, 27, 32, 34, 43, 47, 53, 55, 57, 70, 74, 80, 96, 108, 112, 119, 130, 138, 139, 151, 165, 168, 172, 193, 196, 213, 227, 231, 255, 260, 260, 261, 272, 280, 303, 543, 548, 555, 558, 569, 576, 576, 579, 623, 660, 688, 690], "ζ = 1/2": [-18, -10, 2, 40, 40, 41, 44, 51, 52, 79, 84, 86, 89, 93, 98, 104, 107, 126, 132, 141, 147, 158, 161, 168, 192, 199, 214, 236, 242, 252, 257, 264, 265, 271, 275, 304, 542, 546, 548, 569, 571, 572, 580, 583, 605, 660, 688, 688]}, "(ζ, ζ, 0)": {"ζ = 0": [-32, 0, 0, 0, 31, 40, 51, 52, 52, 63, 78, 79, 79, 79, 111, 114, 127, 140, 140, 141, 153, 171, 171, 176, 194, 194, 212, 216, 227, 253, 256, 256, 262, 274, 283, 302, 540, 548, 549, 564, 568, 568, 579, 579, 639, 659, 687, 692], "ζ = 1/4": [14, 19, 25, 29, 40, 44, 45, 46, 47, 62, 80, 83, 87, 93, 98, 110, 113, 120, 137, 139, 149, 160, 166, 167, 199, 207, 219, 223, 238, 256, 261, 262, 264, 267, 275, 303, 549, 551, 558, 565, 570, 571, 581, 581, 611, 640, 688, 689], "ζ = 1/2": [-41, -41, 32, 35, 35, 45, 50, 50, 61, 73, 79, 82, 82, 104, 105, 105, 108, 108, 139, 139, 141, 144, 157, 157, 203, 222, 222, 248, 248, 252, 258, 260, 260, 268, 268, 305, 555, 555, 560, 575, 576, 576, 582, 582, 584, 607, 685, 689]}, "(0, 0, ζ)": {"ζ = 0": [-32, 0, 0, 0, 31, 31, 52, 52, 63, 78, 79, 79, 79, 85, 111, 111, 114, 140, 140, 141, 153, 171, 171, 176, 194, 194, 216, 216, 226, 253, 256, 256, 262, 274, 283, 302, 548, 548, 564, 564, 568, 568, 579, 579, 638, 639, 687, 692], "ζ = 1/4*": [-24, 4, 4, 23, 23, 26, 53, 59, 59, 67, 79, 79, 85, 86, 112, 112, 122, 135, 135, 146, 149, 171, 174, 174, 197, 197, 214, 214, 227, 242, 256, 256, 275, 276, 282, 298, 549, 549, 563, 563, 568, 568, 579, 579, 638, 639, 688, 691], "ζ = 1/2": [9, 9, 13, 13, 28, 28, 49, 49, 64, 64, 79, 79, 86, 86, 113, 113, 129, 129, 137, 137, 159, 159, 176, 176, 203, 203, 209, 209, 232, 232, 256, 256, 279, 279, 289, 289, 550, 550, 561, 561, 568, 568, 580, 580, 638, 638, 690, 690]}}, "density_of_states": {"bin_width_cm-1": 40, "percent_of_modes": [9, 14, 11, 11, 5, 9, 12, 3, 0, 0, 0, 0, 0, 6, 11, 3, 1, 4], "percent_imaginary": 1.6}, "mean_frequency_cm-1": null, "zero_point_energy_meV_per_atom": null, "vibrational_entropy_J_per_K_mol_atoms": null, "isochoric_heat_capacity_J_per_K_mol_atoms": null}, "ground_state": {"method": "r²SCAN", "program": "our DFT code", "energy_above_hull_meV_per_atom": 0, "magnetic_order": "none"}, "notes_on_the_results": {"notes": ["There are imaginary modes at 4 of the 8 wavevectors that were calculated. The lowest calculated mode is 41i cm⁻¹ at M. It has 99% of its kinetic energy on F. F moves furthest. So the crystal would distort at 0 K, unless zero-point motion prevents it. Heat can make such a structure stable, which harmonic phonons can't show.", "The optical frequencies at Γ are without the shift of the longitudinal modes, which takes none above the highest.", "The sums over the modes don't count as values, since they need every mode to be real. With every imaginary mode, which is 1.6% of all, taken as a real one of the same size, the sums over the zone give a mean frequency of 254 cm⁻¹, a zero-point energy of 47.3 meV per atom, and at 298 K an entropy of 33.0 and a heat capacity of 21.0 J/(K·mol of atoms). The lowest gap in the spectrum runs from 176 to 192 cm⁻¹."]}, "run_times": {"this_property": ["Our DFT code, r²SCAN single point, 11 runs (16 atoms, 64 k-points): 12 to 23 s each on 4 vCPUs (AMD EPYC), summing to 3.9 min.", "Our DFT code, r²SCAN single point, 13 runs (32 atoms, 32 k-points): 14 to 20 s each on 16 vCPUs (AMD EPYC), summing to 3.6 min.", "Our DFT code, r²SCAN single point, 30 runs: from 8 s (32 atoms, 32 k-points) to 27 s (64 atoms, 16 k-points) on 16 vCPUs, summing to 7.6 min.", "Our DFT code, r²SCAN DFPT permittivity and Born charges with their ground state (16 atoms, 75 k-points, further k-points of its own for the field's response): 15 s on 16 vCPUs (AMD EPYC).", "phonopy, phonon spectrum and thermal properties from given force constants (16 atoms): 3 s on 4 vCPUs (AMD EPYC).", "phonopy, phonon density of states from given force constants (16 atoms): 3 s on 4 vCPUs (AMD EPYC).", "phonopy, phonon dispersion from given force constants (16 atoms): 2 s on 4 vCPUs (AMD EPYC).", "Together these used 3.3 vCPU-hours."]}}